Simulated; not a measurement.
{"formula": "Y3GaS6", "space_group": "Cmc2_1", "property": "surface energy and band edges", "of": {"face": "(2 2 1)", "terminations": ["half a plane of S, with 2 S at 0.56 Å beneath it as cut", "half a plane of S, with S at 0.34 Å, S at 0.65 Å and S at 0.75 Å beneath it as cut"]}, "method": {"name": "r²SCAN on a slab", "program": "dft"}, "notes": ["The cut leaves half of one plane on each side, and a face that ends in a whole plane can have very different values.", "The cut breaks 10.3 Y–S (2.67 to 3.03 Å) and 1.1 Ga–S (2.26 to 2.28 Å) bonds per nm², for the two new faces together.", "The slab's two sides differ, so its energy and stress are their means, and any pair of numbers is in the order of the terminations.", "The slab is bare and stoichiometric. A learned potential (PET-OMat) chose its cut.", "The remaining notes are on the crystal's structure and ground state.", "The gap in r²SCAN is typically 20 to 30% too narrow, by our tests."], "caution": "Some of these results are doubtful; see the notes after them.", "values": {"mean_surface_energy_J_per_m2": null, "ionisation_energy_eV": null, "electron_affinity_eV": null}, "structure": {"cell": {"a": 10.694, "b": 13.287, "c": 6.451}, "sites": [["Y", "4a", 0, 0.0984, 0], ["Y", "8b", 0.185, 0.4002, 0.0875], ["Ga", "4a", 0, 0.2996, 0.6251], ["S", "4a", 0, 0.2832, 0.2758], ["S", "4a", 0, 0.459, 0.7691], ["S", "8b", 0.1626, 0.03, 0.2928], ["S", "8b", 0.1647, 0.2331, 0.8025]], "relaxed_in": "r²SCAN", "starting_structure": "a calculated one from the Materials Project", "slab": {"atoms": 200, "thickness_A": 17.5, "surface_cell": {"a": 15.47, "b": 17.06, "gamma": 96.8}}}, "ground_state": {"method": "r²SCAN", "program": "dft", "energy_above_hull_meV_per_atom": 0, "magnetic_order": "none"}, "notes_on_the_results": {"notes": ["As cut, the slab has an electric field inside, from a polar cut or from charge that passes between its sides, and it wasn't relaxed. Another termination of this face needn't have one. Such a field tilts a slab's levels, and makes its energy depend on its thickness. So its figures are unreliable, and none is given as a value."], "on_the_method": {"known_error": "None applies, since it gives no value."}}, "run_times": {"this_property": ["The learned potential PET-OMat, first guess at the structure, which DFT may not use (20 atoms): 14 s on 4 vCPUs (Intel Xeon).", "The learned potential PET-OMat, screening and relaxations of candidate slabs, 4 runs (at most 128 atoms): from 67 s (1 face) to 7.2 min (13 faces) on 16 vCPUs, summing to 13 min.", "r²SCAN relaxation in a fixed cell, 8 runs (cell with vacuum): from 19 s (40 atoms, 6 k-points, 4 steps) to 53 s (60 atoms, 6 k-points, 4 steps) on 16 vCPUs, summing to 4.3 min.", "r²SCAN single point, 16 runs: from 12 s (40 atoms, 12 k-points, cell with vacuum) to 8.2 min (200 atoms, 4 k-points, cell with vacuum) on 16 vCPUs, summing to 29 min.", "r²SCAN single point, 8 runs: from 18 s (20 atoms, 32 k-points) to 42 s (40 atoms, 4 k-points, cell with vacuum) on 4 vCPUs, summing to 4.7 min.", "r²SCAN single point (200 atoms, 16 k-points, cell with vacuum): 12 min on 32 vCPUs (AMD EPYC).", "r²SCAN single point with band energies, 4 runs (60 atoms, cell with vacuum): from 41 s (8 k-points, bands at 14 k-points) to 1.8 min (6 k-points, bands at 17 k-points) on 16 vCPUs, summing to 4.6 min.", "r²SCAN single point with band energies, 2 runs (20 atoms, bands at 1 k-point): 8 s (16 k-points) and 12 s (36 k-points) on 4 vCPUs (AMD EPYC).", "HSE06 single point with band energies (20 atoms, 36 k-points, bands at 3 k-points): 22 s on 32 vCPUs (AMD EPYC).", "HSE06 single point, 4 runs (40 atoms, 4 k-points, cell with vacuum): 28 to 92 s each on 16 vCPUs, summing to 3.8 min.", "Together these used 22 vCPU-hours.", "These runs were for 7 cuts of its faces together."]}}